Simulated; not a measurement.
{"step": "SiH3Cl* → SiH3* + Cl*", "covered_by": "CH3CH(CH3)O*, 6 in the cell, or 4.4 a nm²", "face": "C54-TiSi₂(111)", "about": "Part of a network of reactions for the thermal atomic layer deposition of TiSi2 on itself. The slab was cut from the crystal at rev-vdW-DF2's lattice (a = 4.805, b = 8.267, c = 8.541 Å), and is 6.9 Å thick, with its lowest 42% of atoms held and Si outermost. In rev-vdW-DF2 it had the lowest surface energy of 26 endings of 9 low-index faces that aren't polar, each in its smallest cell, at chemical potentials midway between those of the film's equilibria with its two neighbouring solids. In rev-vdW-DF2's tests of this slab with Cl, CO and an adatom, a finer k-mesh than the energies' moved an energy of adsorption by up to 0.01 eV (1.1%), a wider cell (where the site was the same) by 0.006 eV (0.5%), and more held layers by 0.04 eV (3.5%), where the percentages are of those energies' mean size. The film is taken to be this form of the crystal, though it may grow in another, or be amorphous.", "method": "Plane-wave PAW DFT in our DFT code. rev-vdW-DF2 made the structures and vibrations, from starts that learned potentials proposed, and r²SCAN+rVV10, optB88-vdW and RPBE are single points on those structures. optB88-vdW is close kin to rev-vdW-DF2, so their agreement shows little. RPBE has no dispersion, so it binds large fragments too weakly, to the slab and to each other. A star marks what is adsorbed. Energies are electronic, with no zero-point energy unless they say so. PET-MAD ran with D3 dispersion. The slab is Ti24Si48, with its lowest 30 atoms held, in a cell of 1.36 nm² by 25 Å, with a dipole correction. Its k-mesh is 2×2 shifted for structures and 3×3 for energies, which are extrapolated from a Gaussian smearing of 0.2 eV. Each energy had a search for lower electronic states. rev-vdW-DF2's also tested for a magnet, and the other methods have spin only where it found one. In a bond or a structure the slab's atoms are marked (s) and the layer's (l), and z is from the slab's highest atom under the layer alone. Atoms count as bonded within 1.22 times the sum of their covalent radii plus 0.1 Å, and hollows of different stacking aren't told apart. Wavenumbers are with the slab held still, so by the reduced mass the stretch of a bond to one of its atoms is too low, by up to about half where that atom is much the lighter. The layer is held still too, so the stretch of a heavy atom's bond to one of its light atoms can be several times too low. The layer's copies are spectators, and whatever the equation names is added to them. Every structure has that same count, which stay whole on the slab but are arranged anew, and its energy is taken against the layer alone, as its own search arranged it, which needn't be the lowest way. What is added can squeeze the spectators into the rest of a small cell, which can cost more than on a wide face at this coverage. Only a metal atom that is added, bare or in a complex, may bond to spectators, and not if one of its ligands is their like. Any other bond to one counts as another species, and so as another step. Whether such a layer would form, or last at a process's temperature, isn't tested here. Each reactant and product is at its lowest found, in a cell of its own with the whole layer. But SiH3Cl* was sought by landing the free molecule, so a lower form may lie behind a barrier. A path may pass through such a form, and the values still count from the given one.", "the_layer_alone_in_rev-vdW-DF2": {"copies_by_their_bonds": {"O to 1 Si": 3, "O to 1 Si and 1 Ti": 3}, "it_rebuilds_the_face": "It moves atoms of the slab by up to about 1.1 Å."}, "search": "The learned potential PET-MAD began 18 scans and 40 guesses with the bonds half made, tried tops in 80 further arrangements of the spectators, and refined the lowest. DFT tried 2 of its lowest paths, and a lower one may exist. Moves between sites, of the spectators too, are taken to be faster than the step.", "known_errors": ["Against 15 barriers of small molecules on Ru, Rh, Ir and NiAl, derived from measurements (three are those of functionals that match molecular beams, one of them RPBE), the mean absolute error was 0.41 eV (46% of the mean size) in rev-vdW-DF2, 0.50 (55%) in r²SCAN+rVV10, 0.35 (39%) in optB88-vdW and 0.16 (18%) in RPBE. On average rev-vdW-DF2 put the 7 from the gas 0.56 eV (77%) too low, the 5 splittings on the surface 0.29 eV (31%) too low and the 3 recombinations 0.28 eV (22%) too high. In rev-vdW-DF2, 29 differences between them of over 0.2 eV (0.87 on average) were 58% off, and 86% had the right sign. So rev-vdW-DF2 missed our pass mark (0.2 eV and 25%, with differences under 50% off and 85% right in sign). RPBE met it. Trends between faces are barely tested. No measured case had a halogen, a precursor or a large ligand, or was on Mo or a silicide.", "That check is of clean faces. Among spectators only two values were checked, water's binding among O on Ru and CO's barrier to burning among O on Rh (with 0.44 of a layer, against the measured 0.5), and the mean absolute error was 0.18 eV (20% of the mean size) in rev-vdW-DF2, 0.33 (37%) in r²SCAN+rVV10, 0.18 (21%) in optB88-vdW and 0.27 (30%) in RPBE. These are too few for a pass.", "A lower arrangement may exist. A fragment that is no step's reactant has seldom had such a start.", "Of 161 random states and tops on covered faces, a search twice as long from another seed found one lower by over 0.1 eV for 29 (18%), by 1.12 eV at most, and only a higher one for 25. It found one for 1 of the 2 that had none.", "In 14 random cases with no spin in the narrower cells, VASP's r²SCAN+rVV10 gave the saddles' heights over their two ends within 0.008 eV of this program's on average (1.0% of their mean size), and 0.04 eV at worst."], "outcome": "The top is a saddle that was converged on DFT's forces, with a negative curvature along its mode. DFT relaxations from its two sides gave the structures before and after it. Those could stop at 0.05 eV/Å, so either may be a shelf and no true minimum.", "top_above_the_reactants_eV": {"covered": {"r²SCAN+rVV10": 0.87, "optB88-vdW": 0.97, "RPBE": 1.58}, "clean": {"rev-vdW-DF2": 0.22, "r²SCAN+rVV10": 0.22, "optB88-vdW": 0.37}}, "top_above_the_free_molecule_eV": {"covered": {"r²SCAN+rVV10": 0.66, "optB88-vdW": 0.65, "RPBE": 1.68, "signs": "agree"}, "clean": {"rev-vdW-DF2": -0.07, "r²SCAN+rVV10": -0.06, "optB88-vdW": 0.02, "RPBE": 0.63}}, "top_above_the_products_eV": {"covered": {"r²SCAN+rVV10": 0.58, "optB88-vdW": 0.57, "RPBE": 0.22}, "clean": {"rev-vdW-DF2": 0.59, "r²SCAN+rVV10": 0.62, "optB88-vdW": 0.63, "RPBE": 0.59}}, "reaction_energy_eV": {"covered": {"rev-vdW-DF2": 0.35, "r²SCAN+rVV10": 0.29, "optB88-vdW": 0.41, "RPBE": 1.36, "range": "1.07 eV, 178% of their mean size (0.12 eV without RPBE)", "signs": "agree"}, "clean": {"rev-vdW-DF2": -0.38, "r²SCAN+rVV10": -0.4, "optB88-vdW": -0.26, "RPBE": -0.11}}, "rise_of_the_top_from_the_clean_face_eV": {"r²SCAN+rVV10": 0.72, "optB88-vdW": 0.63, "RPBE": 1.05, "signs": "agree"}, "rates": {"about": "By transition-state theory, at kT/h over the highest in free energy of the top and the two sides, with no tunnelling, diffusion or count of equivalent paths. Where two fragments meet, a constant is per site, and is to be multiplied by both coverages. The adsorbate's atoms vibrate harmonically on a rigid slab, with imaginary modes and those under 50 cm⁻¹ raised to that, which understates the entropy of what is loosely bound. They leave out the layer's own vibrations and the entropy of its arrangements.", "°C": [200, 300, 400], "forward": {"rev-vdW-DF2_zero_point_change_to_the_top_eV": -0.04, "rev-vdW-DF2_prefactor_over_the_top_at_300_°C_per_s": "8.2e+09", "log10_rate_constant_per_s": {"rev-vdW-DF2": [1.5, 2.9, 3.9], "r²SCAN+rVV10": [1.2, 2.6, 3.7], "optB88-vdW": [0.1, 1.8, 2.9], "RPBE": [-6.4, -3.6, -1.6], "range": [7.9, 6.5, 5.5], "range_without_RPBE": [1.4, 1.1, 1.0]}}, "backward": {"rev-vdW-DF2_zero_point_change_to_the_top_eV": -0.04, "rev-vdW-DF2_prefactor_over_the_top_at_300_°C_per_s": "1.5e+12", "log10_rate_constant_per_s": {"rev-vdW-DF2": [7.4, 8.2, 8.8], "r²SCAN+rVV10": [6.4, 7.4, 8.1], "optB88-vdW": [6.5, 7.5, 8.2], "RPBE": [10.2, 10.5, 10.8], "range": [3.8, 3.1, 2.7], "range_without_RPBE": [1.0, 0.8, 0.7]}}, "from_the_gas": {"about": "Of an ideal gas that is trapped at every collision, and then either leaves or takes this step, on 15 sites a nm². It assumes a free way to where the path begins, which may be a ready hole in the layer, so the real chance may be orders of magnitude lower.", "collisions_per_site_and_s_at_10_Pa": [9900.0, 9000.0, 8300.0], "log10_chance_per_collision_if_the_way_in_is_free": {"rev-vdW-DF2": [-11.4, -10.2, -9.3], "r²SCAN+rVV10": [-11.9, -10.6, -9.6], "optB88-vdW": [-11.8, -10.6, -9.6], "RPBE": [-22.7, -19.5, -17.3], "range": [11.3, 9.3, 8.0], "range_without_RPBE": [0.5, 0.4, 0.3]}}}, "in_rev-vdW-DF2": {"apart": {"SiH3Cl*": "it lies clear of the slab", "Cl*": "Cl to 1 Si", "SiH3*": "Si to 1 Si and 1 Ti; H to 1 Ti"}, "along_the_path": {"before": {"eV_against_the_top_on_the_structures_mesh": -0.34, "parting_Si1–Cl5_Å": 2.19, "bonded": "Si to 2 Si and 2 Ti; H to 1 Ti (×2)"}, "top": {"eV_against_the_top_on_the_structures_mesh": 0.0, "parting_Si1–Cl5_Å": 2.77, "bonded": "Si to 2 Si and 2 Ti; H to 1 Ti (×2); Cl to 1 Si"}, "after": {"eV_against_the_top_on_the_structures_mesh": -0.21, "parting_Si1–Cl5_Å": 3.48, "bonded": "Si to 2 Si and 2 Ti; H to 1 Ti; H to 1 Si and 1 Ti; Cl to 1 Si"}}, "at_the_top": {"bonds_to_the_slab_Å": {"Si1–Si(s)": [2.37, 2.57], "Si1–Ti(s)": [2.48, 2.66], "H3–Ti(s)": [1.9], "H4–Ti(s)": [1.79], "Cl5–Si(s)": [2.37]}, "own_bonds_Å": {"Si1–H2": 1.48, "Si1–H3": 1.62, "Si1–H4": 1.81}, "bader_charge_e": -1.11, "bader_charges_e": {"Si1": 1.22, "H2": -0.62, "H3": -0.6, "H4": -0.45, "Cl5": -0.67}, "work_function_eV": {"the_layer_alone": 3.34, "with_it": 3.43}, "wavenumbers_cm-1": "33 148 186 205 245 324 462 595 649 664 750 1269 1442 1583 2254", "to_the_nearest_spectators_Å": ["Cl5–H(l) 2.37", "Cl5–H(l) 2.54", "Cl5–H(l) 2.64"], "structure_Å": "Si1 0.00 0.00 0.06; H2 0.37 -0.57 1.37; H3 1.45 0.57 -0.37; H4 -1.76 -0.44 0.15; Cl5 -0.78 1.96 1.84; Ti(s) 1.11 0.75 -2.24; Ti(s) -1.84 -0.08 -1.60; Si(s) 0.16 -1.79 -1.50; Si(s) -0.70 2.41 -0.48; H(l) 0.52 3.84 2.46; H(l) -2.71 0.30 1.87; H(l) -1.99 3.48 3.63"}}, "notes": ["Past the top further bonds part, to give SiH2* + Cl* + H*, so the path doesn't end at the equation's products."], "doubts": ["Some of these results are doubtful; see the notes after them."], "notes_on_the_results": {"doubts": ["SiH3Cl*, with the layer, moves an atom of the slab by about 1.12 Å, so it doesn't simply lie on the face as that was cut.", "In rev-vdW-DF2 2 of 7 starts of SiH3Cl* didn't stay as they were. The lowest of those became SiH2Cl* + H*, 0.48 eV above the given state, which may be short-lived.", "SiH3Cl* on the clean face has a pose 0.24 eV lower in rev-vdW-DF2 that counts as broken, though its Si–H distance is only 1.93 Å, so its energy depends on where a bond is taken to end.", "In rev-vdW-DF2 3 of 5 starts of SiH3Cl* on the clean face didn't stay as they were. The lowest of those became SiH2Cl* + H*, 0.24 eV below the given state, which may be short-lived.", "Cl*, with the layer, moves an atom of the slab by about 1.21 Å, so it doesn't simply lie on the face as that was cut.", "SiH3*, with the layer, moves an atom of the slab by about 1.16 Å, so it doesn't simply lie on the face as that was cut.", "In rev-vdW-DF2 1 of 5 starts of SiH3* didn't stay as they were. The lowest of those became SiH2* + H*, 0.58 eV below the given state, which may be short-lived.", "On a rigid slab the saddle has no imaginary mode, so its lowest one is left out of the rates.", "The top, with the layer, moves an atom of the slab by about 1.36 Å, so it doesn't simply lie on the face as that was cut."]}, "run_times": ["a search for a fragment's layers with the learned potential PET-MAD (204 atoms): 7,792 s on 16 vCPUs (AMD EPYC).", "anneals by molecular dynamics, and relaxations with a learned potential, and not DFT (138 atoms): 134 s on one shared H100.", "relaxations with a learned potential, and not DFT (138 atoms): 3 s on one shared H100.", "rev-vdW-DF2 relaxation of a slab in our DFT code, 5 runs (138 atoms): 173 to 337 s each on 16 vCPUs (AMD EPYC).", "rev-vdW-DF2 single point on a slab in our DFT code, with a search for lower electronic states, 3 runs (138 to 143 atoms): 53 to 401 s each on 16 vCPUs (AMD EPYC).", "a search for a fragment's poses with the learned potential PET-MAD (77 atoms): 206 s on 16 vCPUs (AMD EPYC).", "a search for a step's saddles with the learned potential PET-MAD, 2 runs (77 to 143 atoms): 1,537 to 4,882 s each on 16 vCPUs (AMD EPYC, Intel Xeon).", "a search for a fragment's poses among spectators with the learned potential PET-MAD (143 atoms): 2,839 s on 16 vCPUs (AMD EPYC).", "rev-vdW-DF2 search for a saddle and its ends in our DFT code, with the learned potential PET-MAD choosing the steps (143 atoms): 1,587 s on 16 vCPUs (Intel Xeon).", "r²SCAN+rVV10 single point on a slab in our DFT code, with a search for lower electronic states, 2 runs (138 to 143 atoms): 157 to 217 s each on 16 vCPUs (AMD EPYC).", "optB88-vdW single point on a slab in our DFT code, with a search for lower electronic states, 2 runs (138 to 143 atoms): 73 to 77 s each on 16 vCPUs (AMD EPYC, Intel Xeon).", "RPBE single point on a slab in our DFT code, with a search for lower electronic states, 2 runs (138 to 143 atoms): 62 to 84 s each on 16 vCPUs (AMD EPYC, Intel Xeon).", "rev-vdW-DF2 force constants of an adsorbate by finite differences in our DFT code (143 atoms): 390 s on 16 vCPUs (AMD EPYC)."]}